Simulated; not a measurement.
{"formula": "TiMnRuIr", "space_group": "F-43m", "property": "orbital make-up of the electronic states", "method": {"name": "r²SCAN, with Löwdin's projections of the states", "program": "our DFT code", "known_error": "In our tests on 61 crystals, our DFT code and VASP agreed within 0.05 eV on a centre and 1 point on a share nine times in ten, but another choice of orbitals often changes a share by 10 to 60% of itself, and typically moves a centre by 0.1 eV, or by 0.3 for an early metal's d and 0.7 for a metal's p."}, "notes": ["Our DFT code projects the states on free atoms' orbitals, made orthogonal by Löwdin's method, and our own script averages over energy, so counts and shares are approximate.", "A shell's centre is the mean energy of the middle 80% of its filled states, over all its element's atoms, and its marks are the means around their 10% and 90% points. Its count includes its share of the bonds, so a formally empty shell has one too.", "Energies are from the Fermi level, and states are counted down to −12 eV, or −17 for Ti 3d. A shell may have gaps between its marks, so its centre is a mean and needn't be a level. Weight in a distant band can pull a mark far out, and the centre too.", "Densities of states are of both spins, and are converged to about 5%, except beside narrow peaks and in dips. Those at the Fermi level are averaged over about 0.1 eV, so beside a steep edge they take in its tail.", "The rest of the states lies in shells that aren't named, such as most elements' outer s, or in no orbital, as between the atoms. Most metals' empty p shells aren't projected on, so their neighbours' counts and shares take in part of that weight.", "These states are calculated without spin–orbit coupling, which would split Ir 5d.", "The remaining notes are on the crystal's structure and ground state.", "A non-collinear magnetic order, of which none was calculated, may be lower.", "r²SCAN can give a metal moments that are too large, or that the real one lacks, and can choose the wrong order."], "caution": "The crystal's structure or ground state is in some doubt; see the notes after the results.", "structure": {"cell": {"a": 6.107}, "sites": [["Ti", "4a", 0, 0, 0], ["Mn", "4b", 0.5, 0.5, 0.5], ["Ru", "4c", 0.25, 0.25, 0.25], ["Ir", "4d", 0.75, 0.75, 0.75]], "relaxed_in": "r²SCAN", "starting_structure": "a calculated one from the Alexandria database"}, "values": {"filled_shells": {"Ti 3d": {"electrons_per_atom": 2.8, "centre_eV": -2.68, "lower_mark_eV": -5.0, "upper_mark_eV": -0.5}, "Mn 3d": {"electrons_per_atom": 5.5, "centre_eV": -2.89, "lower_mark_eV": -4.8, "upper_mark_eV": -0.9}, "Ru 4d": {"electrons_per_atom": 7.5, "centre_eV": -2.52, "lower_mark_eV": -4.8, "upper_mark_eV": -0.8}, "Ir 5d": {"electrons_per_atom": 8.0, "centre_eV": -3.35, "lower_mark_eV": -4.9, "upper_mark_eV": -1.2}}, "states_at_the_fermi_level_per_eV_per_atom": 0.84, "mean_states_per_eV_per_atom_in_ranges_from_the_fermi_level": {"−1.5 to 0 eV": 0.94, "−0.3 to 0 eV": 0.75, "0 to 0.3 eV": 0.59, "0 to 1.5 eV": 0.61}, "shares_at_the_fermi_level_percent": {"Ti 3d": 27, "Ru 4d": 25, "Ir 5d": 16, "Mn 3d": 14, "the rest": 19}, "states_at_the_fermi_level_per_eV_per_atom_of_its_element": {"Ti 3d": 0.9, "Mn 3d": 0.46, "Ru 4d": 0.84, "Ir 5d": 0.53}}, "ground_state": {"method": "r²SCAN", "program": "our DFT code", "energy_above_hull_meV_per_atom": 23, "magnetic_order": "antiferromagnetic"}, "notes_on_the_results": {"notes": ["Within 1.5 eV of the Fermi level the density of states, per eV and atom and averaged over about 0.1 eV, is highest (1.69) at +1.40 eV. Within 1.5 eV of the Fermi level it is lowest (0.067) at +0.75 eV.", "The remaining notes are on the crystal's structure and ground state.", "In its magnetic order, a distortion strains the crystal by up to 0.4% and shifts atoms by up to 0.01 Å, which is averaged out in the structure that is given."]}, "run_times": {"this_property": ["Our DFT code, r²SCAN single point with density of states (8 atoms, 10×10×10 k-mesh, 18×18×18 k-mesh for the density of states, spin-polarised): 50 s on 16 vCPUs (AMD EPYC)."]}}